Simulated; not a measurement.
{"formula": "NbIrCuIn", "space_group": "F-43m", "property": "refractive index and optical absorption", "method": {"name": "r²SCAN by independent particles, moved to HSE06's gap, without excitons, local fields, phonons or spin–orbit coupling", "program": "dft", "known_error": "In our tests on 54 crystals with direct gaps over 1.2 eV, it missed the refractive index measured below the gap by 3% on average, while Abbe numbers were about a quarter too high, and absorption near the edge was often only half the measured."}, "notes": ["If p, d or f levels of Ir form a band edge, spin–orbit coupling mixes them, which can brighten a weak or forbidden transition, though not one that parity forbids.", "The onsets share the error of HSE06's gap. In our tests on nine compounds of Pd, Pt or Ir without moments, none an oxide, fluoride or chloride, HSE06 missed the measured gap by 0.3 eV on average, either way.", "Coordinates of k are in the reciprocal axes of the conventional cell.", "The remaining notes are on the crystal's structure and ground state.", "In an intermetallic compound, boride, carbide or silicide of a transition metal, the gap in r²SCAN can be too wide as well as too narrow."], "caution": "Some of these results are doubtful; see the notes after them.", "structure": {"cell": {"a": 6.345}, "sites": [["Nb", "4a", 0, 0, 0], ["Ir", "4c", 0.25, 0.25, 0.25], ["Cu", "4d", 0.75, 0.75, 0.75], ["In", "4b", 0.5, 0.5, 0.5]], "relaxed_in": "r²SCAN", "starting_structure": "a calculated one from the Open Quantum Materials Database"}, "values": {"refractive_index_at_long_wavelengths": 4.96, "electronic_permittivity": 24.6, "refractive_index_at_589_nm": 6.99, "abbe_number": null, "onset_of_direct_absorption_at_1_per_μm_eV": 1.51, "onset_above_band_gap_eV": 0.78, "onset_of_direct_absorption_at_10_per_μm_eV": 1.53, "direct_absorption_at_589_nm_per_μm": 86, "efficiency_of_an_ideal_solar_cell_0.5_μm_thick_by_direct_absorption_percent": 11.6}, "ground_state": {"method": "r²SCAN", "program": "dft", "energy_above_hull_meV_per_atom": 56, "magnetic_order": "none"}, "notes_on_the_results": {"notes": ["Every transition is moved up by 0.45 eV, which makes the least direct gap 1.51 eV, as in HSE06. The band gap in HSE06 is 0.74 eV, and without phonons nothing is absorbed between the two.", "The transition across r²SCAN's least direct gap, at a point near k = (0.69, 0.69, 0.03), is weak: its Kane energy 2|p|²/m is 0.42 eV, as a mean over polarisations. The first transition at that point whose mean Kane energy is 1 eV or more lies 1.05 eV higher. But absorption is strong just above that gap, so the transition across the least direct gap doesn't describe the edge.", "Up to 9 eV, the mean ε₂, smoothed by 0.1 eV, has peaks of 53 at 2.2 eV, 28 at 4.3 eV and 7.9 at 8.4 eV.", "Light of 589 nm lies above the direct gap, so the index there is the real part of a complex one, which we haven't tested and which can change fast with the wavelength. The index doesn't rise from 656 nm to 486, where it is 7.05 and 3.28, so it has no Abbe number.", "Sunlight (AM1.5G) offers 58.5 mA/cm² above the band gap of 0.74 eV, of which a film 500 nm thick on a mirror, with no reflection at its front, absorbs 28.5 by direct transitions. With only the radiative loss of a perfect absorber with that gap, a film's efficiency would be 11.6%. With so indirect a gap a real film also absorbs with a phonon's help, as silicon does, and could be far more efficient.", "Spin–orbit coupling, which is left out, narrows the least direct gap by 0.15 eV, and may move the onsets by as much."]}, "run_times": {"this_property": ["HSE06 single point with band energies (4 atoms, 6×6×6 k-mesh, bands at 2 k-points): 12 s on 16 vCPUs (AMD EPYC).", "r²SCAN single point with independent-particle optics (4 atoms, 8×8×8 k-mesh, 55 bands, k·p interpolation between the k-points): 21 s on 4 vCPUs (AMD EPYC).", "r²SCAN single point with independent-particle optics (4 atoms, 8×8×8 k-mesh, 1 k-point for the optics, 17 empty bands): 8 s on 4 vCPUs (AMD EPYC).", "Together these used 5.1 vCPU-minutes."]}}